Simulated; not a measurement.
{"formula": "Ag2WO4", "space_group": "Pnnm", "property": "the optical frequencies, with the atoms that move in each", "method": {"name": "lattice dynamics at Γ, starting from the crystal as relaxed in LAK", "program": "VASP 6.6.1", "run_in": "LAK", "as_run": ["VASP calculated the vibrations at Γ from displacements in LAK, for the relaxed crystal."], "in_general": "The harmonic frequencies at the zone centre of the primitive cell are calculated in the ground state's own method and magnetic order, for a metal or an insulator. They leave out the longitudinal shift, anharmonicity and the rest of the zone, so they can't show that a crystal is stable. Against 15 or more crystals' measurements, r²SCAN's and HSE06's highest frequency was typically 2 or 3% off, more if soft. Our DFT code gives the force constants, or VASP the forces on displaced atoms, from which our own scripts take them. The scripts impose the crystal's symmetry and the acoustic sum rule, and find the modes.", "caveats": ["An imaginary frequency means that in LAK the crystal would distort along that vibration."]}, "notes": ["VASP calculated the vibrations at Γ from displacements in LAK, for the relaxed crystal."], "caution": "Some of these results are doubtful; see the notes after them.", "values": {"lowest_optical_vibration_at_Γ_in_cm⁻¹": -33, "highest_vibration_at_Γ_without_the_longitudinal_shift_in_cm⁻¹": 894}, "structure": {"cell": {"a": 6.035, "b": 10.616, "c": 12.682}, "sites": [["Ag", "2a", 0, 0, 0], ["Ag", "2c", 0, 0.5, 0], ["Ag", "4e", 0, 0, 0.3087], ["Ag", "8h", 0.0043, 0.246, 0.1693], ["W", "4f", 0, 0.5, 0.3579], ["W", "4g", 0.4993, 0.2612, 0], ["O", "4g", 0.2616, 0.3638, 0], ["O", "4g", 0.3442, 0.913, 0], ["O", "8h", 0.1615, 0.1808, 0.3912], ["O", "8h", 0.181, 0.6409, 0.3924], ["O", "8h", 0.187, 0.4213, 0.2709]], "relaxed_in": "LAK", "starting_structure": "a calculated one from the Materials Project"}, "notes_on_the_results": {"notes": ["Optical vibrations at Γ in cm⁻¹, each with the element that has the largest share of its kinetic energy: 33i (40% O), 27i (42% W), 19 (44% W), 28 (43% Ag), 28 (49% Ag), 34 (82% Ag), 34 (81% Ag), 35 (90% Ag), 37 (87% Ag), 37 (95% Ag), 39 (77% Ag), 40 (57% Ag), 42 (97% Ag), 43 (74% Ag), 45 (82% Ag), 47 (98% Ag), 47 (88% Ag), 49 (49% Ag), 49 (98% Ag), 50 (85% Ag), 50 (96% Ag), 50 (77% Ag), 52 (91% Ag), 55 (79% Ag), 56 (88% Ag), 59 (58% Ag), 59 (77% Ag), 59 (87% Ag), 61 (60% Ag), 61 (91% Ag), 61 (93% Ag), 62 (75% Ag), 62 (79% Ag), 62 (95% Ag), 67 (78% Ag), 69 (86% Ag), 72 (72% Ag), 79 (53% W), 80 (82% Ag), 81 (80% Ag), 84 (86% Ag), 87 (78% Ag), 87 (76% Ag), 88 (71% Ag), 90 (67% Ag), 101 (92% Ag), 108 (92% Ag), 110 (75% Ag), 112 (72% O), 113 (68% Ag), 113 (47% W), 113 (55% W), 115 (58% W), 116 (80% Ag), 117 (54% W), 119 (61% Ag), 120 (58% O), 127 (59% Ag), 129 (43% Ag), 133 (51% Ag), 136 (55% Ag), 137 (57% Ag), 141 (57% O), 143 (67% O), 145 (51% O), 147 (78% O), 152 (66% O), 177 (39% O), 177 (51% Ag), 178 (44% O), 181 (41% W), 182 (64% W), 183 (62% W), 185 (44% W), 186 (49% W), 187 (77% O), 190 (93% O), 195 (64% O), 197 (94% O), 197 (72% O), 201 (57% O), 203 (71% O), 204 (64% O), 216 (75% O), 221 (78% O), 231 (44% W), 231 (44% W), 245 (96% O), 249 (92% O), 249 (96% O), 268 (94% O), 277 (84% O), 286 (89% O), 303 (94% O), 304 (98% O), 304 (87% O), 307 (97% O), 309 (98% O), 312 (94% O), 315 (99% O), 315 (89% O), 316 (85% O), 320 (92% O), 323 (87% O), 324 (85% O), 326 (90% O), 336 (92% O), 337 (96% O), 341 (95% O), 345 (96% O), 354 (94% O), 360 (93% O), 363 (99% O), 369 (93% O), 373 (94% O), 374 (92% O), 379 (95% O), 383 (93% O), 384 (98% O), 386 (92% O), 387 (94% O), 387 (94% O), 398 (93% O), 406 (99% O), 408 (97% O), 426 (97% O), 431 (97% O), 460 (99% O), 462 (99% O), 465 (100% O), 466 (100% O), 502 (99% O), 502 (99% O), 567 (95% O), 571 (97% O), 574 (94% O), 588 (97% O), 590 (94% O), 594 (94% O), 635 (96% O), 641 (94% O), 667 (96% O), 668 (95% O), 671 (95% O), 702 (95% O), 740 (91% O), 741 (91% O), 754 (92% O), 763 (91% O), 771 (92% O), 775 (92% O), 775 (92% O), 775 (91% O), 785 (91% O), 790 (90% O), 798 (90% O), 801 (91% O), 864 (98% O), 868 (98% O), 871 (97% O), 878 (97% O), 886 (98% O), 887 (98% O), 893 (97% O), 894 (96% O). In a polar crystal these are the transverse frequencies.", "An imaginary frequency means that in LAK the crystal would distort along that vibration. Moving the atoms along the vibration at 33i cm⁻¹ would lower the space group to P2_1/c.", "By site, the lowest vibration's kinetic energy is 23% W2, 20% O3, 19% Ag3, 15% W1 and 14% O5.", "With an imaginary vibration, no element's frequency in step with its copies is given, nor the root mean square of all."]}, "run_times": {"this_calculation": ["VASP, LAK forces in one displaced cell for Γ phonons, 90 runs (56 atoms, 24 k-points): 35 min to 2.5 h each on 16 vCPUs, summing to 80 h."]}}